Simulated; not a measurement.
{"formula": "Sc3CrO6", "space_group": "R-3", "property": "phonon spectrum", "method": {"name": "harmonic phonons by finite displacements in r²SCAN+U", "program": "The DFT code for the forces and phonopy 4.13 for the interpolation, with our own scripts for the force constants and sums", "known_error": "In our tests of r²SCAN on magnetic insulators, mostly with a U, the highest optical frequency at Γ, without any longitudinal shift, was typically 1% from the measured one and at worst 35% (17 crystals), and the entropy, which lacks the spins' part, up to 22% too low (4)."}, "notes": ["The force constants are from frozen waves at 4 distinct wavevectors, on a superlattice that is at least 12 Å across.", "The LO–TO splitting is from Born charges and ε∞ found by perturbation theory with PBEsol+U, on the crystal as relaxed in PBEsol+U, with a U of 2.8 eV on Cr, so the longitudinal modes and the highest frequency are less sure than the rest.", "The optical frequencies at Γ are without the shift of the longitudinal modes.", "The sums over the modes are given whether or not the crystal survives to each temperature, and leave out anharmonicity, thermal expansion and the spins' part.", "An instability between the calculated wavevectors could be missed, as could a weak one to a uniform strain.", "The Debye temperature is that of a Debye spectrum with the same mean frequency, and can lie far from the usual one, which rests on the sound waves.", "The dispersion's lines are in the reciprocal axes of the conventional cell, and run from Γ up to the wave that doubles the primitive cell. A point with * is interpolated, which is least sure for the lowest branches, and can make a real mode imaginary. At ζ = 0 the longitudinal modes have their shift for that direction.", "Wavevectors q are in the reciprocal axes of the conventional cell.", "The remaining notes are on the crystal's structure and ground state.", "In our tests on oxides, the gap in r²SCAN with a U missed measured ones by 0.5 eV on average, and was about as often too wide as too narrow.", "r²SCAN+U can choose the wrong magnetic order, or give one to a crystal that really has none."], "caution": "The crystal's structure or ground state is in some doubt; see the notes after the results.", "structure": {"cell": {"a": 8.773, "c": 10.225}, "sites": [["Sc", "18f", 0.0426, 0.2673, 0.2051], ["Cr", "3a", 0, 0, 0], ["Cr", "3b", 0, 0, 0.5], ["O", "18f", 0.0247, 0.2087, 0.4009], ["O", "18f", 0.0274, 0.1867, 0.8784]], "relaxed_in": "r²SCAN+U (U = 1 eV on Cr)", "starting_structure": "a calculated one from the Alexandria database"}, "values": {"has_imaginary_modes": false, "highest_frequency_cm-1": 723, "optical_frequencies_at_gamma_cm-1": [167, 167, 175, 216, 224, 224, 237, 237, 245, 254, 274, 274, 288, 315, 315, 317, 317, 323, 330, 330, 336, 350, 363, 363, 372, 372, 383, 391, 391, 402, 404, 404, 405, 420, 421, 421, 434, 434, 436, 447, 470, 470, 475, 512, 512, 533, 537, 537, 569, 569, 601, 635, 635, 638, 638, 664, 698], "highest_longitudinal_frequency_at_gamma_cm-1": 721, "frequencies_at_zone_boundary_cm-1": {"q = (1/2, 0, 1/2)": [109, 116, 124, 136, 194, 198, 206, 216, 217, 226, 230, 239, 246, 251, 270, 274, 295, 298, 306, 314, 316, 328, 336, 348, 349, 357, 357, 367, 368, 378, 387, 389, 397, 403, 408, 415, 423, 435, 438, 444, 444, 449, 458, 479, 491, 503, 512, 520, 535, 540, 566, 569, 594, 610, 631, 634, 663, 673, 710, 713], "q = (0, 1/2, 1)": [139, 150, 156, 167, 171, 172, 184, 191, 212, 223, 242, 254, 260, 271, 274, 287, 288, 290, 292, 312, 316, 317, 329, 331, 339, 346, 346, 363, 372, 373, 379, 379, 389, 394, 413, 417, 423, 427, 432, 442, 458, 466, 467, 484, 489, 503, 519, 520, 532, 541, 559, 576, 588, 623, 629, 634, 668, 686, 701, 720], "q = (0, 0, 3/2)": [154, 154, 154, 154, 162, 200, 203, 204, 204, 220, 222, 222, 258, 258, 286, 286, 288, 304, 304, 315, 328, 330, 330, 335, 335, 348, 348, 351, 352, 369, 378, 378, 382, 382, 400, 413, 413, 422, 431, 431, 431, 464, 489, 498, 498, 502, 502, 532, 544, 544, 559, 559, 594, 637, 654, 654, 660, 660, 706, 723]}, "dispersion_cm-1": {"(ζ, 0, 0)": {"ζ = 0": [0, 0, 0, 167, 167, 175, 216, 223, 224, 237, 237, 245, 254, 274, 274, 288, 315, 317, 317, 323, 328, 330, 335, 336, 350, 363, 371, 372, 372, 383, 391, 391, 402, 404, 405, 418, 420, 421, 421, 434, 436, 447, 457, 470, 475, 512, 512, 522, 533, 537, 569, 569, 601, 619, 635, 638, 638, 664, 698, 713], "ζ = 3/4*": [132, 139, 147, 160, 180, 191, 201, 207, 214, 221, 233, 240, 254, 255, 262, 274, 286, 303, 310, 313, 319, 323, 332, 335, 342, 350, 356, 357, 365, 369, 377, 388, 394, 396, 405, 411, 422, 424, 434, 443, 454, 463, 469, 485, 489, 505, 513, 522, 531, 541, 564, 566, 600, 624, 633, 647, 654, 675, 708, 719], "ζ = 3/2": [139, 150, 156, 167, 171, 172, 184, 191, 212, 223, 242, 254, 260, 271, 274, 287, 288, 290, 292, 312, 316, 317, 329, 331, 339, 346, 346, 363, 372, 373, 379, 379, 389, 394, 413, 417, 423, 427, 432, 442, 458, 466, 467, 484, 489, 503, 519, 520, 532, 541, 559, 576, 588, 623, 629, 634, 668, 686, 701, 720]}, "(ζ, ζ, 0)": {"ζ = 0": [0, 0, 0, 167, 167, 175, 216, 223, 224, 237, 237, 245, 254, 274, 274, 288, 315, 317, 317, 323, 328, 330, 335, 336, 350, 363, 371, 372, 372, 383, 391, 391, 402, 404, 405, 418, 420, 421, 421, 434, 436, 447, 457, 470, 475, 512, 512, 522, 533, 537, 569, 569, 601, 619, 635, 638, 638, 664, 698, 713], "ζ = 1/3*": [109, 123, 158, 167, 171, 182, 194, 205, 213, 222, 232, 236, 245, 265, 271, 291, 297, 301, 305, 312, 315, 321, 333, 338, 348, 353, 359, 362, 366, 375, 378, 388, 394, 397, 403, 419, 422, 425, 432, 438, 449, 462, 471, 482, 484, 505, 516, 522, 530, 544, 561, 574, 595, 618, 622, 635, 665, 681, 704, 718], "ζ = 1/2": [139, 150, 156, 167, 171, 172, 184, 191, 212, 223, 242, 254, 260, 271, 274, 287, 288, 290, 292, 312, 316, 317, 329, 331, 339, 346, 346, 363, 372, 373, 379, 379, 389, 394, 413, 417, 423, 427, 432, 442, 458, 466, 467, 484, 489, 503, 519, 520, 532, 541, 559, 576, 588, 623, 629, 634, 668, 686, 701, 720]}, "(0, 0, ζ)": {"ζ = 0": [0, 0, 0, 167, 167, 176, 216, 223, 223, 237, 237, 247, 254, 274, 274, 298, 315, 315, 317, 317, 323, 330, 330, 336, 352, 363, 363, 372, 372, 383, 391, 391, 402, 404, 404, 418, 421, 421, 434, 434, 436, 441, 447, 470, 470, 512, 512, 527, 537, 537, 569, 569, 578, 635, 635, 638, 638, 664, 698, 721], "ζ = 3/4*": [102, 102, 173, 181, 188, 188, 202, 202, 208, 230, 230, 231, 244, 256, 256, 293, 293, 306, 315, 315, 319, 328, 328, 341, 341, 344, 361, 361, 363, 369, 380, 380, 403, 403, 406, 417, 423, 423, 444, 444, 453, 458, 468, 480, 480, 515, 515, 515, 531, 531, 566, 566, 595, 635, 635, 644, 657, 657, 708, 718], "ζ = 3/2": [154, 154, 154, 154, 162, 200, 203, 204, 204, 220, 222, 222, 258, 258, 286, 286, 288, 304, 304, 315, 328, 330, 330, 335, 335, 348, 348, 351, 352, 369, 378, 378, 382, 382, 400, 413, 413, 422, 431, 431, 431, 464, 489, 498, 498, 502, 502, 532, 544, 544, 559, 559, 594, 637, 654, 654, 660, 660, 706, 723]}}, "density_of_states": {"bin_width_cm-1": 40, "percent_of_modes": [0, 0, 1, 4, 6, 7, 7, 9, 11, 11, 10, 6, 6, 5, 4, 4, 4, 3, 0]}, "mean_frequency_cm-1": 390, "mean_frequency_by_element_cm-1": {"Sc": 294, "Cr": 324, "O": 449}, "debye_temperature_of_the_mean_frequency_K": 748, "widest_gap_cm-1": 12, "branch_groups": [{"branches": 58, "range_cm-1": [0, 686], "kinetic_energy_percent": {"O": 59, "Sc": 31, "Cr": 10}}, {"branches": 2, "range_cm-1": [698, 723], "kinetic_energy_percent": {"O": 86, "Sc": 11}}], "zero_point_energy_meV_per_atom": 72.5, "vibrational_free_energy_meV_per_atom": {"50 K": 72, "100 K": 72, "200 K": 66, "298 K": 54, "600 K": -18, "1000 K": -169}, "vibrational_entropy_J_per_K_mol_atoms": {"50 K": 0.3, "100 K": 2.2, "200 K": 8.6, "298 K": 15.1, "600 K": 29.9, "1000 K": 42.0}, "isochoric_heat_capacity_J_per_K_mol_atoms": {"50 K": 1.0, "100 K": 5.2, "200 K": 13.8, "298 K": 18.5, "600 K": 23.0, "1000 K": 24.2}, "isochoric_specific_heat_at_298_K_J_per_g_K": 0.653, "mean_on_site_force_constant_N_per_m": {"Sc": 266, "Cr": 377, "O": 209}, "rms_displacement_along_one_axis_at_298_K_Å": {"Sc": 0.06, "Cr": 0.055, "O": 0.069}, "rms_displacement_along_one_axis_at_0_K_Å": {"Sc": 0.039, "Cr": 0.035, "O": 0.052}, "rms_displacement_by_axis_at_298_K_Å": {"Sc": {"c": 0.062, "perpendicular to c": 0.059}, "Cr": {"c": 0.057, "perpendicular to c": 0.054}, "O": {"c": 0.072, "perpendicular to c": 0.068}}}, "ground_state": {"method": "r²SCAN+U", "program": "dft", "energy_above_hull_meV_per_atom": 0, "magnetic_order": "ferromagnetic", "kind_of_order_is_decided_in_this_method": false}, "notes_on_the_results": {"notes": ["The zone's boundary is listed only where a wave doubles the cell. The softest mode there has 53% of its kinetic energy on Sc, 30% on O and 18% on Cr.", "The forces are those of its calculated ferromagnetic order at 0 K.", "The remaining notes are on the crystal's structure and ground state.", "The magnetic order is undecided, since the lowest states are too close to rank with confidence.", "The gap depends on the order: in r²SCAN+U and on the same k-points, another state, with opposed spins and no net moment, has a gap that is 0.24 eV wider."]}, "run_times": {"this_property": ["r²SCAN+U single point, 96 runs (spin-polarised): from 14 s (20 atoms, 72 k-points) to 3.5 min (40 atoms, 36 k-points) on 16 vCPUs, summing to 62 min.", "PBEsol+U single point (20 atoms, 54 k-points, spin-polarised): 14 s on 4 vCPUs (Intel Xeon).", "PBEsol+U single point (20 atoms, 196 k-points, spin-polarised): 7 s on 16 vCPUs (AMD EPYC).", "PBEsol+U relaxation (20 atoms, 54 k-points, spin-polarised, 5 steps): 8 s on 16 vCPUs (AMD EPYC).", "PBEsol+U single point with band energies, 3 runs (20 atoms, 196 k-points, spin-polarised): from 11 s (bands at 30 k-points) to 26 s (bands at 38 k-points) on 16 vCPUs, summing to 49 s.", "PBEsol+U DFPT permittivity and Born charges with their ground state (20 atoms, 81 k-points, spin-polarised): 2.0 min on 16 vCPUs (AMD EPYC).", "phonopy, phonon spectrum and thermal properties from given force constants (20 atoms): 9 s on 4 vCPUs (Intel Xeon).", "phonopy, phonon density of states from given force constants (20 atoms): 4 s on 4 vCPUs (Intel Xeon).", "phonopy, phonon dispersion from given force constants (20 atoms): 2 s on 4 vCPUs (Intel Xeon).", "Together these used 17 vCPU-hours."]}}